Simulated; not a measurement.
{"formula": "Sr9Cu2Zn4O14", "space_group": "C2/m", "property": "self-trapping of a carrier as a small polaron", "of": {"carrier": "electron"}, "method": {"name": "r²SCAN supercell at one k-point, searched from several distortions in PBEsol, with the carrier's self-interaction avoided by taking its energy from an orbital of the distorted, neutral cell and its forces from a run with a twentieth of it", "program": "VASP 6.6.1, with our DFT code for the permittivities", "known_error": "In 34 cases in oxides and halides, of which only three were free holes, it agreed with measurement on whether a carrier traps itself."}, "notes": ["Only a few of the crystal's bonds and sites were distorted, so a trap elsewhere isn't ruled out.", "The remaining notes are on the crystal's structure and ground state.", "r²SCAN binds monovalent Cu in oxides too weakly against divalent Cu and the metal, by about 0.1 eV for each Cu atom in our test against measurement. So it makes Cu₂O unstable against CuO and Cu, though the real one is stable.", "r²SCAN puts Cu's and Ag's filled d levels too high, so such a compound's gap is typically 0.8 to 1.5 eV too narrow, and can close."], "values": {"trapping_energy_eV": 0.0}, "structure": {"cell": {"a": 22.109, "b": 3.614, "c": 11.298, "beta": 98.62}, "sites": [["Sr", "2a", 0, 0, 0], ["Sr", "4i", 0.0096, 0, 0.3087], ["Sr", "4i", 0.1866, 0, 0.3977], ["Sr", "4i", 0.1862, 0, 0.7251], ["Sr", "4i", 0.1934, 0, 0.0703], ["Cu", "4i", 0.3933, 0, 0.1238], ["Zn", "4i", 0.3899, 0, 0.7972], ["Zn", "4i", 0.3975, 0, 0.4616], ["O", "4i", 0.0811, 0, 0.5906], ["O", "4i", 0.0936, 0, 0.1437], ["O", "4i", 0.2974, 0, 0.7689], ["O", "4i", 0.3033, 0, 0.4297], ["O", "4i", 0.3095, 0, 0.0986], ["O", "4i", 0.4114, 0, 0.6355], ["O", "4i", 0.4748, 0, 0.1497]], "relaxed_in": "r²SCAN", "starting_structure": "a measured one from the Crystallography Open Database"}, "ground_state": {"method": "r²SCAN", "program": "our DFT code", "energy_above_hull_meV_per_atom": 2, "magnetic_order": "none"}, "notes_on_the_results": {"notes": ["The supercell has 87 atoms, and its images lie 10.8 Å apart. In that cell, at one mean-value k-point, away from Γ, VASP relaxed five starting distortions with PBEsol, in which none bound the electron, and then the likeliest of them with r²SCAN. In r²SCAN, at that k-point, the undistorted cell's lowest empty orbital is 39% on O, 35% on Zn, 15% on Cu and 11% on Sr, counting only what lies within spheres about the atoms, which would miss much of it if it is s-like.", "No self-trapped electron was found. From the likeliest starting structure it spread too far to count as localised in both functionals, even when the forces that it exerts on the atoms were artificially increased. So the trapping energy is given as 0. A large polaron, wider than the cell, isn't ruled out.", "A starting distortion around a single atom was calculated for Sr, Cu and Zn, and for no other element. A lower state may have been missed, since the starting structures covered two of the five sites of Sr and one of the two sites of Zn."]}, "run_times": {"this_property": ["Our DFT code, r²SCAN single point (29 atoms, 40 k-points): 28 s on 4 vCPUs (AMD EPYC).", "Our DFT code, r²SCAN DFPT Γ-point phonons, permittivity and Born charges with their ground state (29 atoms, 40 k-points, further k-points of its own for the field's response): 3.1 min on 16 vCPUs (AMD EPYC)."]}}